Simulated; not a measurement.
{"formula": "Ca2Ag3RuO6", "space_group": "C2/m", "property": "electronic permittivity and Born charges", "method": {"name": "HSE06 perturbation theory, with the ions held, on the structure from r²SCAN, in its magnetic order", "program": "dft", "known_error": "In our tests of HSE06 on 15 magnetic insulators, beside four in which it gave no value or didn't finish, the electronic permittivity was typically 6% from the measured one, and no crystal's mean error was much over 10%, except in two compounds of Eu, whose values were 20 and 51% too high, but no tested crystal had a moment on a 4d or 5d metal."}, "notes": ["The indices and the reflectance, at normal incidence, hold well below the gap and above the vibrations, and the polarisability is by Clausius and Mossotti's relation. A single permittivity is a mean over directions, and the single index and the reflectance follow from the mean electronic permittivity. The principal indices are listed lowest first, and the birefringence is their spread.", "Tensors have x along a and y in the plane of a and b, and a Born tensor is that of the atom at its site's listed position, with a row for each direction of the field. An element's sites are numbered in the structure's order.", "The structure's stability wasn't tested in HSE06.", "The remaining notes are on the crystal's structure and ground state.", "r²SCAN can choose the wrong magnetic order, or give one to a crystal that really has none."], "caution": "Some of these results are doubtful; see the notes after them.", "values": {"electronic_permittivity": 5.41, "refractive_index": 2.33, "principal_refractive_indices": [2.252, 2.297, 2.426], "birefringence": 0.174, "reflectance_below_the_gap": 0.159, "electronic_polarisability_Å3_per_formula_unit": 25.4, "electronic_permittivity_tensor": [[5.27, 0, -0.02], [0, 5.07, 0], [-0.02, 0, 5.89]], "born_charges_e": [{"site": "Ag1", "mean": 1.0, "tensor": [[0.73, 0, 0.6], [0, 0.35, 0], [0.3, 0, 1.93]]}, {"site": "Ag2", "mean": 0.99, "tensor": [[0.45, 0, -0.35], [0, 0.57, 0], [-0.2, 0, 1.95]]}, {"site": "Ca", "mean": 2.39, "tensor": [[2.82, 0, 0.02], [0, 2.88, 0], [0.01, 0, 1.49]]}, {"site": "Ru", "mean": 6.1, "tensor": [[6.39, 0, -0.03], [0, 5.89, 0], [0.04, 0, 6.01]]}, {"site": "O1", "mean": -2.33, "tensor": [[-3.16, 0, -0.83], [0, -1.36, 0], [-1.26, 0, -2.47]]}, {"site": "O2", "mean": -2.3, "tensor": [[-1.83, 0.72, 0.43], [0.66, -2.61, -0.59], [0.64, -1.01, -2.47]]}]}, "structure": {"cell": {"a": 5.742, "b": 9.997, "c": 6.536, "beta": 107.53}, "sites": [["Ag", "2a", 0, 0, 0], ["Ag", "4g", 0, 0.3535, 0], ["Ca", "4h", 0, 0.1668, 0.5], ["Ru", "2d", 0, 0.5, 0.5], ["O", "4i", 0.1537, 0, 0.3288], ["O", "8j", 0.0845, 0.3562, 0.3295]], "relaxed_in": "r²SCAN", "starting_structure": "a calculated one from the Alexandria database"}, "ground_state": {"method": "r²SCAN", "program": "dft", "energy_above_hull_meV_per_atom": 0, "magnetic_order": "antiferromagnetic"}, "notes_on_the_results": {"notes": ["Where the gap without exact exchange is narrow or closed, as it is here, HSE06's electronic permittivity can be far off.", "The remaining notes are on the crystal's structure and ground state.", "Without a U, the gap in r²SCAN of a compound with moments on an open d shell can be several times too narrow.", "The ground state leaves out spin–orbit coupling, which is strong on Ru, and can change or remove the moments, and with them the order and any gap."]}, "run_times": {"this_property": ["HSE06 single point (24 atoms, 30 k-points, spin-polarised): 57 s on 16 vCPUs (AMD EPYC).", "HSE06 DFPT permittivity and Born charges with their ground state (24 atoms, 30 k-points, further k-points of its own for the field's response, spin-polarised): 25 min on 32 vCPUs (Intel Xeon).", "Together these used 13 vCPU-hours."]}}